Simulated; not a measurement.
{"step": "CH2C(O)CHCCH* → CH2C(O)CHCC* + H*", "face": "RuAl(110)", "about": "Part of a network of reactions for the thermal atomic layer deposition of RuAl on itself. The slab was cut from the crystal at rev-vdW-DF2's lattice (a = 2.993 Å), and is 6.3 Å thick, with its lowest 50% of atoms held and Al and Ru outermost. In rev-vdW-DF2 its surface energy is 42% above that of the lowest face that was tried, (100), at chemical potentials midway between those of the film's equilibria with its two neighbouring solids. In rev-vdW-DF2's tests of this slab with Cl, CO and an adatom, a finer k-mesh than the energies' moved an energy of adsorption by up to 0.007 eV (0.4%), a wider cell (where the site was the same) by 0.01 eV (0.6%), and more held layers by 0.05 eV (2.7%), where the percentages are of those energies' mean size. The clean slab has no moment in rev-vdW-DF2, but r²SCAN+rVV10 has a magnetic state that is 1 meV an atom lower, which isn't used.", "method": "Plane-wave PAW DFT in our DFT code. rev-vdW-DF2 made the structures and vibrations, from starts that learned potentials proposed, and r²SCAN+rVV10, optB88-vdW and RPBE are single points on those structures. optB88-vdW is close kin to rev-vdW-DF2, so their agreement shows little, and RPBE has no dispersion, so it binds large fragments too weakly. A star marks what is adsorbed. Each fragment is alone in its cell on a clean face, where a film that grows is crowded and rough. Energies are electronic, with no zero-point energy unless they say so. The slab is Al32Ru32, with its lowest 32 atoms held, in a cell of 1.01 nm² by 22.5 Å, with a dipole correction. Its k-mesh is 2×2 shifted for structures and 3×3 for energies, which are extrapolated from a Gaussian smearing of 0.2 eV. Each energy had a search for lower electronic states. rev-vdW-DF2's also tested for a magnet, and the other methods have spin only where it found one. Wavenumbers are with the slab held still, so by the reduced mass the stretch of a bond to one of its atoms is too low, by up to about half where that atom is much the lighter. Reactants and products are each at their lowest found, and apart, from runs that aren't among those timed here. Atoms count as bonded within 1.22 times the sum of their covalent radii plus 0.1 Å, and hollows of different stacking aren't told apart.", "search": "The learned potential PET-MAD began 18 scans and 40 guesses with the bonds half made, and refined the lowest, which it also tried at 24 other places. Another learned potential climbed from 32 copies of the lowest tops. DFT tried 1 of the lowest paths, and a lower one may exist. Moves between sites and conformers are taken to be faster than the step. One calculator jumped between all these structures, which is the likely cause of any warning on its trajectory's energy.", "known_errors": ["Against 15 barriers of small molecules on Ru, Rh, Ir and NiAl, derived from measurements (three are those of functionals that match molecular beams, one of them RPBE), the mean absolute error was 0.41 eV (46% of the mean size) in rev-vdW-DF2, 0.50 (55%) in r²SCAN+rVV10, 0.35 (39%) in optB88-vdW and 0.16 (18%) in RPBE. On average rev-vdW-DF2 put the 7 from the gas 0.56 eV (77%) too low, the 5 splittings on the surface 0.29 eV (31%) too low and the 3 recombinations 0.28 eV (22%) too high. In rev-vdW-DF2, 29 differences between them of over 0.2 eV (0.87 on average) were 58% off, and 86% had the right sign. So rev-vdW-DF2 missed our pass mark (0.2 eV and 25%, with differences under 50% off and 85% right in sign). RPBE met it. Trends between faces are barely tested. No measured case had a halogen, a precursor or a large ligand, or was on Mo or a silicide.", "A random 162 steps were searched again on PET-MAD alone, about three times as hard and from another seed. In rev-vdW-DF2 its top was over 0.1 eV lower (about 14% of a typical barrier) in 24, and that much higher in 11. Only 10 of the lower ones were converged saddles that lead to the products, and those were at most 0.5 eV lower.", "As a test of the program alone, VASP made r²SCAN+rVV10 single points on the same structures for 1099 steps of smaller fragments without spin. Its barriers differed from our DFT code's by a mean 0.004 eV (0.6% of their mean size), and by at most 0.03."], "outcome": "The top is a saddle that was converged on DFT's forces, with a negative curvature along its mode. DFT relaxations from its two sides gave the structures before and after it. Those could stop at 0.05 eV/Å, so either may be a shelf and no true minimum.", "top_above_the_reactants_eV": {"rev-vdW-DF2": 0.51, "r²SCAN+rVV10": 0.44, "optB88-vdW": 0.59, "RPBE": 0.59, "range": "0.15 eV, 28% of their mean size (0.15 eV without RPBE)"}, "reaction_energy_eV": {"rev-vdW-DF2": -0.17, "r²SCAN+rVV10": -0.34, "optB88-vdW": -0.11, "RPBE": -0.1, "range": "0.24 eV, 133% of their mean size (0.23 eV without RPBE)", "signs": "agree"}, "rates": {"about": "By transition-state theory, at kT/h over the highest in free energy of the top and the two sides, with no tunnelling, diffusion or count of equivalent paths. Where two fragments meet, a constant is per site, and is to be multiplied by both coverages. The adsorbate's atoms vibrate harmonically on a rigid slab, with imaginary modes and those under 50 cm⁻¹ raised to that, which understates the entropy of what is loosely bound.", "°C": [200, 300, 400], "forward": {"rev-vdW-DF2_zero_point_change_to_the_top_eV": -0.13, "rev-vdW-DF2_prefactor_over_the_top_at_300_°C_per_s": "7.2e+12", "log10_rate_constant_per_s": {"rev-vdW-DF2": [8.7, 9.5, 10.0], "r²SCAN+rVV10": [9.5, 10.1, 10.6], "optB88-vdW": [7.8, 8.8, 9.4], "RPBE": [7.9, 8.8, 9.4], "range": [1.7, 1.3, 1.2], "range_without_RPBE": [1.7, 1.3, 1.2]}}, "backward": {"rev-vdW-DF2_zero_point_change_to_the_top_eV": -0.03, "rev-vdW-DF2_prefactor_over_the_top_at_300_°C_per_s": "1.3e+13", "log10_rate_constant_per_s": {"rev-vdW-DF2": [6.1, 7.4, 8.3], "r²SCAN+rVV10": [5.1, 6.5, 7.6], "optB88-vdW": [5.9, 7.2, 8.1], "RPBE": [6.1, 7.4, 8.3], "range": [1.0, 0.9, 0.7], "range_without_RPBE": [1.0, 0.9, 0.7]}}}, "in_rev-vdW-DF2": {"apart": {"CH2C(O)CHCCH*": "C to 2 Ru; C to 1 Al and 1 Ru; C to 1 Al; C to 1 Ru (×2); O to 1 Al and 1 Ru", "CH2C(O)CHCC*": "C to 1 Al and 2 Ru; C to 1 Al and 1 Ru (×2); C to 1 Ru (×2); O to 1 Al and 1 Ru", "H*": "H to 2 Ru"}, "along_the_path": {"before": {"eV_against_the_top_on_the_structures_mesh": -0.49, "parting_C1–H2_Å": 1.1, "bonded": "C to 2 Ru; C to 1 Al and 1 Ru; C to 1 Al; C to 1 Ru (×2); O to 1 Al and 1 Ru"}, "top": {"eV_against_the_top_on_the_structures_mesh": 0.0, "parting_C1–H2_Å": 1.54, "bonded": "C to 1 Al and 2 Ru; H to 1 Ru; C to 1 Al and 1 Ru (×2); C to 1 Ru (×2); O to 1 Al and 1 Ru"}, "after": {"eV_against_the_top_on_the_structures_mesh": -0.72, "parting_C1–H2_Å": 2.96, "bonded": "C to 1 Al and 2 Ru; H to 2 Ru; C to 1 Al and 1 Ru (×2); C to 1 Ru (×2); O to 1 Al and 1 Ru"}}, "at_the_top": {"bonds_to_the_slab_Å": {"C1–Ru(s)": [1.93, 2.07], "C1–Al(s)": [2.2], "H2–Ru(s)": [1.7], "C3–Ru(s)": [2.17], "C3–Al(s)": [2.25], "C4–Ru(s)": [2.45], "C4–Al(s)": [2.52], "C6–Ru(s)": [2.14], "C7–Ru(s)": [2.27], "O10–Al(s)": [1.9], "O10–Ru(s)": [2.29]}, "own_bonds_Å": {"C1–C3": 1.34, "C3–C4": 1.44, "C4–C6": 1.44, "C6–C7": 1.43, "C6–O10": 1.37}, "bader_charge_e": -1.94, "bader_charges_e": {"C1": -0.59, "C3": -0.39, "C4": -0.13, "C6": 0.46, "C7": -0.18, "O10": -1.23}, "work_function_eV": {"clean": 4.91, "with_it": 4.52}, "d_band_centre_of_the_bonded_atoms_when_clean_eV": -0.83, "largest_move_of_a_slab_atom_Å": 0.25, "wavenumbers_cm-1": "860i 165 181 235 281 299 314 343 372 406 469 480 559 595 666 724 798 843 914 942 1061 1216 1274 1376 1437 1512 1714 3005 3032 3092", "structure_Å": "C1 0.00 0.00 1.30; H2 0.52 1.35 1.81; C3 0.04 -1.30 1.64; C4 1.09 -2.19 2.05; H5 1.90 -1.77 2.66; C6 1.01 -3.62 1.99; C7 2.20 -4.38 2.24; H8 2.07 -5.46 2.41; H9 2.98 -3.92 2.84; O10 -0.15 -4.23 1.60; Al(s) 1.37 -0.95 -0.13; Ru(s) -1.40 -0.90 0.07; Ru(s) 0.27 1.52 0.14; Ru(s) 2.15 -3.40 0.19; Al(s) -0.73 -3.33 0.03; Ru(s) 0.30 -5.80 -0.01"}}, "run_times": ["a search for a fragment's poses with the learned potential PET-MAD (74 atoms): 620 s on 16 vCPUs (Intel Xeon).", "a search for a step's saddles with the learned potential PET-MAD (74 atoms): 709 s on 16 vCPUs (AMD EPYC).", "rev-vdW-DF2 search for a saddle and its ends in our DFT code, with the learned potential PET-MAD choosing the steps (74 atoms): 603 s on 16 vCPUs (Intel Xeon).", "rev-vdW-DF2 relaxation of a slab in our DFT code (64 atoms): 22 s on 16 vCPUs (AMD EPYC).", "rev-vdW-DF2 single point on a slab in our DFT code, with a search for lower electronic states, 3 runs (64 to 74 atoms): 40 to 566 s each on 16 vCPUs (Intel Xeon).", "r²SCAN+rVV10 single point on a slab in our DFT code, with a search for lower electronic states, 2 runs (64 to 74 atoms): 60 to 216 s each on 16 vCPUs (AMD EPYC, Intel Xeon).", "optB88-vdW single point on a slab in our DFT code, with a search for lower electronic states, 2 runs (64 to 74 atoms): 50 to 61 s each on 16 vCPUs (Intel Xeon).", "RPBE single point on a slab in our DFT code, with a search for lower electronic states, 2 runs (64 to 74 atoms): 22 to 31 s each on 16 vCPUs (AMD EPYC, Intel Xeon).", "searches for saddles and their ends with a learned potential, and not DFT (74 atoms): 19 s on one shared H100.", "rev-vdW-DF2 force constants of an adsorbate by finite differences in our DFT code, 2 runs (74 atoms): 290 to 396 s each on 16 vCPUs (AMD EPYC, Intel Xeon)."]}